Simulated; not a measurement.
{"formula": "Tl3InF6", "space_group": "Fm-3m", "property": "refractive index and optical absorption", "method": {"name": "r²SCAN by independent particles, moved to HSE06's gap, without excitons, local fields, phonons or spin–orbit coupling", "program": "dft", "known_error": "In our tests on 54 crystals with direct gaps over 1.2 eV, it missed the refractive index measured below the gap by 3% on average, while Abbe numbers were about a quarter too high, and absorption near the edge was often only half the measured."}, "notes": ["If p, d or f levels of Tl form a band edge, spin–orbit coupling mixes them, which can brighten a weak or forbidden transition, though not one that parity forbids.", "The onsets share the error of HSE06's gap. In our tests on ten halides of Tl or Pb, HSE06 without spin–orbit coupling missed the measured gap by 0.3 eV on average, either way.", "In our tests on five halides of Tl or Pb, HSE06's gap with the coupling was 0.4 to 1.0 eV narrower than the measured one.", "The remaining notes are on the crystal's structure and ground state.", "Without spin–orbit coupling, the gap in r²SCAN of a halide of Tl or Pb is typically about 10% too narrow.", "With spin–orbit coupling a gap in r²SCAN is usually too narrow, so it needn't be nearer the real one than the gap without."], "caution": "Some of these results are doubtful; see the notes after them.", "structure": {"cell": {"a": 9.303}, "sites": [["Tl", "4a", 0, 0, 0], ["Tl", "8c", 0.25, 0.25, 0.25], ["In", "4b", 0.5, 0.5, 0.5], ["F", "24e", 0.2776, 0, 0]], "relaxed_in": "r²SCAN", "starting_structure": "a calculated one from the Materials Cloud three-dimensional crystals database, as copied in the data set Massive Atomic Diversity"}, "values": {"refractive_index_at_long_wavelengths": 1.78, "electronic_permittivity": 3.17, "refractive_index_at_589_nm": 1.83, "abbe_number": 21, "onset_of_direct_absorption_at_1_per_μm_eV": 3.68, "onset_above_band_gap_eV": 0.03, "onset_of_direct_absorption_at_10_per_μm_eV": 3.85, "direct_absorption_at_589_nm_per_μm": 0, "efficiency_of_an_ideal_solar_cell_0.5_μm_thick_by_direct_absorption_percent": 0.6}, "measured": ["Measured: refractive index 1.746 (cubic, single crystal, at 589 nm)."], "ground_state": {"method": "r²SCAN", "program": "dft", "energy_above_hull_meV_per_atom": 54, "magnetic_order": "none"}, "notes_on_the_results": {"notes": ["Every transition is moved up by 0.67 eV, which makes the least direct gap 3.68 eV, as in HSE06. The band gap in HSE06 is 3.66 eV, and without phonons nothing is absorbed between the two.", "The transition across r²SCAN's least direct gap, at W, is weak: its Kane energy 2|p|²/m is 0.63 eV, as a mean over polarisations. The first transition at that point whose mean Kane energy is 1 eV or more lies 1.41 eV higher.", "Up to 11 eV, the mean ε₂, smoothed, has peaks of 1.0 at 4.0 eV, 1.3 at 5.3 eV, 4.7 at 7.4 eV and 5.1 at 8.6 eV.", "Spin–orbit coupling, which is left out, narrows the least direct gap by 0.22 eV, and may move the onsets by as much.", "The remaining notes are on the crystal's structure and ground state.", "Another structure of this formula, one from Alexandria in space group P2_1/c, lies 54 meV per atom below the crystal."]}, "run_times": {"this_property": ["HSE06 single point (10 atoms, 4×4×4 k-mesh): 10 s on 16 vCPUs (AMD EPYC).", "r²SCAN single point with independent-particle optics, 2 runs (10 atoms, 5×5×5 k-mesh): 7 s (1 k-point for the optics, 19 empty bands) and 29 s (40 empty bands) on 4 vCPUs (AMD EPYC).", "Together these used 5.1 vCPU-minutes."]}}